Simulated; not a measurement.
{"formula": "Ca3Co2Ge4", "space_group": "C2/m", "property": "Bader charges", "method": {"name": "r²SCAN, with Bader's analysis of the density", "program": "our DFT code", "known_error": "In our tests on over 100 crystals, our DFT code's and VASP's mean charges of an element differed by 0.01 e in the median, and by about 0.3 e at most, in perchlorates, where our DFT code's match a calculation with all the electrons."}, "notes": ["Sites are numbered by element in the order of the structure's list, and are given only where an element's atoms differ by 0.05 e or more.", "A Bader charge is not an oxidation state: in a salt it's usually smaller, and in an alloy it also counts how the atoms share the space.", "Our own script averages the atoms' charges, and gives any maximum of the density on a bond between two like atoms of a non-metal or metalloid to those atoms.", "Electrons between the atoms, as in an electride, count as an atom's unless the density has a maximum there.", "The remaining notes are on the crystal's structure and ground state.", "r²SCAN puts the magnetic metals Cr, Fe and Co too low in energy beside many of their compounds, so one that has been made can seem unstable, most of all where that element is among its competing phases.", "A non-collinear magnetic order, of which none was calculated, may be lower.", "r²SCAN can give a metal moments that are too large, or that the real one lacks, and can choose the wrong order."], "caution": "The crystal's structure or ground state is in some doubt; see the notes after the results.", "values": {"mean_charges_e": {"Ca": 1.36, "Co": -0.33, "Ge": -0.86}, "charges_of_unlike_sites_e": {"Ge1": -0.78, "Ge2": -0.93}, "mean_basin_volumes_Å3": {"Ca": 13.9, "Co": 16.2, "Ge": 25.9}}, "structure": {"cell": {"a": 10.945, "b": 4.179, "c": 8.083, "beta": 106.33}, "sites": [["Ca", "2a", 0, 0, 0], ["Ca", "4i", 0.3866, 0, 0.3093], ["Co", "4i", 0.3076, 0, 0.6377], ["Ge", "4i", 0.1134, 0, 0.4059], ["Ge", "4i", 0.2811, 0, 0.9175]], "relaxed_in": "r²SCAN", "starting_structure": "a calculated one from the Alexandria database"}, "ground_state": {"method": "r²SCAN", "program": "our DFT code", "energy_above_hull_meV_per_atom": 61, "magnetic_order": "antiferromagnetic"}, "notes_on_the_results": {"notes": ["The remaining notes are on the crystal's structure and ground state.", "In its magnetic order, a distortion strains the crystal by up to 0.2% and shifts atoms by up to 0.02 Å, which is averaged out in the structure that is given."]}, "run_times": {"this_property": ["Our DFT code, r²SCAN single point with Bader charges (18 atoms, 270 k-points, spin-polarised): 2.2 min on 16 vCPUs (AMD EPYC)."]}}